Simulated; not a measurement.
{"material": "amorphous Al₀.₆Hf₀.₄O₁.₇ on 4H-SiC", "family": "amorphous insulators on GaN and silicon carbide", "design": {"channel": "4H-SiC", "host": "Al", "guest": "Hf", "share": 0.4, "nitrogen": 0}, "what": "one cell of amorphous Al₀.₆Hf₀.₄O₁.₇", "formula": "Al24Hf16O68", "method": "Quenched from the melt with the learned potential PET-MAD, which also gave the vibrations, and relaxed with its cell in r²SCAN (our DFT code). The gap with vibrations is from one snapshot, so its difference from the gap at rest is noisy. A gap is at Γ. It passes over one filled level for every 20 anions, and up to as many empty ones that are spread over fewer than ten atoms. The optical permittivity is from r²SCAN in VASP.", "check_against_measurements": {"summary": "Barriers for holes were compared with 18 photoemission values from three groups, mostly of simple oxides on GaN. A change of insulator within one group's values was 0.63 eV off, against 1.03 eV for predicting no change, but among the metal oxides alone it was hardly better than predicting no change. Barriers for electrons failed the same check (1.6 eV off, no better than no change), and oxynitrides, the interface's own dipole and the other properties are unchecked.", "properties": {"barrier for holes": {"bar": "missed, with an error in a change of 0.63 eV, where 0.5 was allowed and predicting no change gives 1.03", "least_change_taken_as_resolved": "0.65 eV"}}, "failed": {"barrier for electrons": "an error in a change of 1.63 eV, against a bar of 0.50 and 1.60 for predicting no change"}}, "known_limit": "Against 12 measured cases on GaN and SiC, ten of this method's conduction edges were within about 0.8 eV, as often high as low. MgO's was about 3 eV too low, and that of an oxide of Al and Ti 1.5 eV too high. So a change in the barrier for electrons between insulators was no better than predicting none.", "caveats": ["By our own rule, a cell is partly crystallised if its cations' strongest Bragg peak is over half a perfect crystal's. Glassy ones have 0.15 to 0.4 of it, and some lie between.", "The hybrid's gaps of these glasses can miss those of real films by about 2 eV either way. Silica's is 9.9 eV against a measured 8.9 (Afanas'ev and Stesmans, 2000), and MgO's barriers on GaN are 2.3 eV for holes and 0.1 for electrons, against a measured 1.2 and 2.8 (Supardan and colleagues, 2019)."], "quench_ps": 14.7, "partly_crystallised": false, "density_g_cm3": 5.698, "optical_permittivity_zz": 3.245, "gap_ev": {"r2scan": 4.685, "hse06": 5.768, "dielectric_dependent_pbe0": 7.088, "dielectric_dependent_pbe0_with_vibrations": 6.924}, "cations": {"Al": {"anions_around": 4.375, "median_bond_angstrom": 1.788}, "Hf": {"anions_around": 6.438, "median_bond_angstrom": 2.119}}, "largest_force_left_ev_angstrom": 0.022, "structure_from_learned_potential": {"lattice_angstrom": [[11.022, 0.0, 0.0], [0.0, 11.022, 0.0], [0.0, 0.0, 11.022]], "sites_fractional": [["Hf", 0.5353, 0.8855, 0.5279], ["O", 0.7595, 0.5941, 0.4411], ["O", 0.01, 0.3561, 0.756], ["Hf", 0.9408, 0.6271, 0.4694], ["Al", 0.2033, 0.206, 0.6892], ["Hf", 0.3971, 0.5771, 0.9457], ["O", 0.8166, 0.5186, 0.8099], ["Al", 0.0658, 0.4712, 0.2785], ["Al", 0.3741, 0.6693, 0.5614], ["O", 0.5688, 0.8494, 0.3625], ["Al", 0.7793, 0.3956, 0.55], ["O", 0.3501, 0.6395, 0.3986], ["O", 0.151, 0.8486, 0.6854], ["Al", 0.5503, 0.923, 0.2285], ["Al", 0.779, 0.0852, 0.5987], ["Al", 0.7229, 0.0881, 0.0906], ["Hf", 0.2847, 0.6523, 0.2278], ["O", 0.9451, 0.6082, 0.9952], ["Al", 0.2634, 0.048, 0.8561], ["O", 0.0164, 0.0351, 0.3232], ["O", 0.2246, 0.6213, 0.6011], ["O", 0.5859, 0.1229, 0.0044], ["O", 0.2827, 0.0601, 0.696], ["Hf", 0.0352, 0.4737, 0.8972], ["O", 0.9432, 0.7307, 0.6182], ["O", 0.6702, 0.9575, 0.6216], ["Al", 0.0289, 0.0832, 0.4872], ["O", 0.0196, 0.2366, 0.4279], ["O", 0.9088, 0.3536, 0.9734], ["O", 0.5389, 0.3319, 0.1397], ["O", 0.4236, 0.403, 0.3928], ["O", 0.1971, 0.3384, 0.5964], ["O", 0.9299, 0.8816, 0.807], ["O", 0.1121, 0.0605, 0.109], ["Hf", 0.0938, 0.1866, 0.2449], ["O", 0.9177, 0.5519, 0.2784], ["O", 0.5512, 0.5683, 0.815], ["O", 0.7764, 0.0924, 0.7652], ["O", 0.0592, 0.6263, 0.7979], ["Al", 0.1885, 0.6976, 0.7348], ["O", 0.3613, 0.0128, 0.9769], ["O", 0.0649, 0.1574, 0.6326], ["O", 0.3159, 0.674, 0.8285], ["Hf", 0.6613, 0.2066, 0.3206], ["Al", 0.0856, 0.8899, 0.346], ["O", 0.7634, 0.7713, 0.9358], ["O", 0.993, 0.1376, 0.8858], ["Hf", 0.2388, 0.9104, 0.0915], ["O", 0.8312, 0.259, 0.6251], ["Al", 0.7532, 0.5788, 0.2769], ["O", 0.5659, 0.6113, 0.0396], ["O", 0.1431, 0.9563, 0.4849], ["Al", 0.6698, 0.4581, 0.8065], ["O", 0.7271, 0.7445, 0.7177], ["O", 0.1648, 0.9376, 0.9118], ["Hf", 0.8797, 0.6862, 0.8173], ["O", 0.3928, 0.0011, 0.4847], ["O", 0.7718, 0.7101, 0.1772], ["O", 0.9159, 0.9942, 0.5687], ["O", 0.3964, 0.9726, 0.2136], ["O", 0.0443, 0.8394, 0.0859], ["O", 0.928, 0.4499, 0.5417], ["Al", 0.5635, 0.4945, 0.1525], ["O", 0.3243, 0.7382, 0.0702], ["O", 0.6588, 0.0388, 0.2256], ["O", 0.1216, 0.5925, 0.18], ["O", 0.239, 0.2117, 0.848], ["O", 0.6654, 0.4799, 0.6369], ["Al", 0.5134, 0.9787, 0.9772], ["Al", 0.6171, 0.639, 0.6857], ["Al", 0.8538, 0.3586, 0.1231], ["Hf", 0.5566, 0.5095, 0.4577], ["O", 0.5739, 0.8661, 0.0808], ["O", 0.5561, 0.9208, 0.8414], ["Al", 0.2802, 0.3203, 0.9571], ["Hf", 0.261, 0.4683, 0.4858], ["O", 0.9828, 0.769, 0.3467], ["Al", 0.2641, 0.936, 0.5919], ["O", 0.8087, 0.9999, 0.9964], ["Al", 0.9949, 0.8791, 0.6551], ["O", 0.2573, 0.2654, 0.1016], ["O", 0.5463, 0.6915, 0.5541], ["O", 0.4197, 0.5124, 0.5855], ["Al", 0.5566, 0.2814, 0.9841], ["Hf", 0.8715, 0.2454, 0.8209], ["O", 0.7356, 0.4617, 0.1593], ["Al", 0.6685, 0.7351, 0.0553], ["O", 0.6789, 0.365, 0.4262], ["O", 0.6761, 0.3203, 0.8819], ["O", 0.3759, 0.8211, 0.6101], ["O", 0.432, 0.3691, 0.9284], ["O", 0.4827, 0.1825, 0.319], ["O", 0.7186, 0.1212, 0.456], ["O", 0.0999, 0.5438, 0.4225], ["Hf", 0.9612, 0.6965, 0.1544], ["O", 0.2101, 0.396, 0.3078], ["O", 0.5863, 0.5731, 0.2891], ["O", 0.2126, 0.4637, 0.9372], ["Al", 0.015, 0.313, 0.5818], ["Hf", 0.9926, 0.9821, 0.9677], ["Al", 0.3748, 0.0658, 0.3429], ["O", 0.7809, 0.2195, 0.1622], ["O", 0.9983, 0.3442, 0.1979], ["O", 0.2554, 0.1649, 0.3202], ["Hf", 0.7259, 0.9174, 0.8041], ["O", 0.2094, 0.8307, 0.2619], ["O", 0.3861, 0.5093, 0.1486], ["Hf", 0.3643, 0.3169, 0.2398]]}, "structure_after_r2scan": {"lattice_angstrom": [[10.95, 0.137, -0.063], [0.137, 10.994, -0.079], [-0.063, -0.079, 11.118]], "sites_fractional": [["Hf", 0.5351, 0.8844, 0.5279], ["O", 0.7577, 0.5963, 0.4368], ["O", 0.0131, 0.3543, 0.7555], ["Hf", 0.938, 0.6267, 0.4679], ["Al", 0.2049, 0.2058, 0.6911], ["Hf", 0.3951, 0.5805, 0.9451], ["O", 0.8196, 0.5163, 0.8115], ["Al", 0.067, 0.4715, 0.2779], ["Al", 0.3711, 0.6688, 0.5595], ["O", 0.5732, 0.8543, 0.3637], ["Al", 0.7801, 0.393, 0.5507], ["O", 0.3469, 0.6389, 0.3982], ["O", 0.1466, 0.8477, 0.6835], ["Al", 0.5547, 0.9231, 0.2283], ["Al", 0.7768, 0.0859, 0.5999], ["Al", 0.7238, 0.0892, 0.0896], ["Hf", 0.2859, 0.6525, 0.2269], ["O", 0.9458, 0.6096, 0.9962], ["Al", 0.2593, 0.0492, 0.861], ["O", 0.0111, 0.0335, 0.3264], ["O", 0.2229, 0.6205, 0.5994], ["O", 0.5855, 0.1251, 0.0047], ["O", 0.2804, 0.0561, 0.7021], ["Hf", 0.0342, 0.4743, 0.8962], ["O", 0.9377, 0.7293, 0.6175], ["O", 0.6689, 0.96, 0.6217], ["Al", 0.0273, 0.0816, 0.4901], ["O", 0.0195, 0.2354, 0.4307], ["O", 0.9137, 0.3515, 0.9738], ["O", 0.5426, 0.3308, 0.1409], ["O", 0.4266, 0.4034, 0.3892], ["O", 0.2006, 0.3357, 0.5953], ["O", 0.9264, 0.8794, 0.8073], ["O", 0.1078, 0.061, 0.1127], ["Hf", 0.0872, 0.1838, 0.253], ["O", 0.9176, 0.554, 0.2769], ["O", 0.5514, 0.5697, 0.8139], ["O", 0.7755, 0.0953, 0.7645], ["O", 0.0574, 0.6252, 0.7973], ["Al", 0.1843, 0.696, 0.7332], ["O", 0.3583, 0.0162, 0.9829], ["O", 0.0665, 0.1582, 0.6325], ["O", 0.3124, 0.6755, 0.8272], ["Hf", 0.6639, 0.2046, 0.3204], ["Al", 0.0853, 0.8886, 0.3474], ["O", 0.7605, 0.7735, 0.9358], ["O", 0.9989, 0.1323, 0.8822], ["Hf", 0.2406, 0.9116, 0.094], ["O", 0.8313, 0.2579, 0.6257], ["Al", 0.7518, 0.5812, 0.2741], ["O", 0.565, 0.6117, 0.0392], ["O", 0.1462, 0.9573, 0.4832], ["Al", 0.6718, 0.4581, 0.8065], ["O", 0.721, 0.7448, 0.7188], ["O", 0.1662, 0.9346, 0.9147], ["Hf", 0.8756, 0.6864, 0.8174], ["O", 0.3935, 0.0039, 0.4892], ["O", 0.7692, 0.7123, 0.1764], ["O", 0.9164, 0.9945, 0.571], ["O", 0.3976, 0.9701, 0.2173], ["O", 0.0416, 0.8392, 0.0871], ["O", 0.9267, 0.4501, 0.5439], ["Al", 0.562, 0.4947, 0.1507], ["O", 0.3234, 0.7371, 0.0698], ["O", 0.6635, 0.0373, 0.2223], ["O", 0.1223, 0.592, 0.1833], ["O", 0.2416, 0.2148, 0.848], ["O", 0.6674, 0.4799, 0.637], ["Al", 0.5116, 0.9824, 0.9787], ["Al", 0.6133, 0.6378, 0.6849], ["Al", 0.8545, 0.3571, 0.1211], ["Hf", 0.5581, 0.5116, 0.4532], ["O", 0.5721, 0.8676, 0.0794], ["O", 0.5522, 0.9282, 0.8411], ["Al", 0.2857, 0.3241, 0.9553], ["Hf", 0.2627, 0.4644, 0.4846], ["O", 0.9842, 0.7684, 0.3483], ["Al", 0.261, 0.9352, 0.5956], ["O", 0.8075, 0.0023, 0.9908], ["Al", 0.9888, 0.8761, 0.6567], ["O", 0.2705, 0.2642, 0.0951], ["O", 0.5458, 0.6905, 0.5513], ["O", 0.422, 0.5124, 0.5825], ["Al", 0.5602, 0.284, 0.9843], ["Hf", 0.8766, 0.2438, 0.8197], ["O", 0.7361, 0.4632, 0.1565], ["Al", 0.667, 0.7348, 0.0525], ["O", 0.6824, 0.3649, 0.424], ["O", 0.6795, 0.3216, 0.8836], ["O", 0.3747, 0.8204, 0.6082], ["O", 0.4359, 0.3739, 0.9274], ["O", 0.485, 0.1782, 0.321], ["O", 0.721, 0.1212, 0.4558], ["O", 0.0976, 0.5381, 0.4242], ["Hf", 0.9602, 0.698, 0.1552], ["O", 0.2111, 0.3925, 0.3066], ["O", 0.5841, 0.5746, 0.2865], ["O", 0.2128, 0.4669, 0.9378], ["Al", 0.0179, 0.3145, 0.5834], ["Hf", 0.9925, 0.9798, 0.9686], ["Al", 0.3761, 0.0641, 0.3468], ["O", 0.785, 0.2184, 0.1618], ["O", 0.9977, 0.3438, 0.2003], ["O", 0.255, 0.1625, 0.3163], ["Hf", 0.7223, 0.9221, 0.8041], ["O", 0.2095, 0.8319, 0.2611], ["O", 0.3865, 0.5095, 0.1472], ["Hf", 0.3664, 0.3124, 0.2378]]}, "run_times": ["r²SCAN and HSE06 on the channel's crystal in our DFT code (8 atoms): 8 s on 16 vCPUs (Intel Xeon).", "melt, quench and vibrations of the glass with PET-MAD, 6 runs (108 atoms): 1,012 to 2,528 s each on 4 vCPUs (AMD EPYC, Intel Xeon).", "r²SCAN relaxation of the glass in our DFT code, 6 runs (108 atoms): 90 to 277 s each on 16 vCPUs (AMD EPYC, Intel Xeon).", "levels of the glass in our DFT code, once with HSE06 and twice with dielectric-dependent PBE0, 6 runs (108 atoms): 257 to 540 s each on 16 vCPUs (AMD EPYC, Intel Xeon).", "melt and quench of the insulator on the channel with PET-MAD, 10 runs (288 atoms): 1,234 to 1,736 s each on 16 vCPUs (AMD EPYC).", "r²SCAN relaxation of the stack in our DFT code, 10 runs (384 atoms): 197 to 408 s each on 16 vCPUs (AMD EPYC, Intel Xeon)."]}